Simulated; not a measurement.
{"formula": "CsPd(SO4)2", "space_group": "P-1", "property": "band gap", "method": {"name": "HSE06, without phonons or spin–orbit coupling", "program": "dft", "known_error": "In our one test on a magnet of a 4d or 5d metal HSE06's gap was about 2 eV wider than the measured one, and in 44 magnetic insulators of 3d metals it missed by 0.7 eV on average."}, "notes": ["The least direct gap is taken within one spin.", "HSE06's band edges were sought on its k-mesh, at points where the ground state's bands lie at or near their edges, and where its own levels pointed to a narrower gap. So a place that symmetry doesn't fix is usually taken from those bands, and is only rough.", "Coordinates of k are in the reciprocal axes of the conventional cell.", "The remaining notes are on the crystal's structure and ground state.", "r²SCAN can choose the wrong magnetic order, or give one to a crystal that really has none."], "caution": "Some of these results are doubtful; see the notes after them.", "structure": {"cell": {"a": 4.225, "b": 5.166, "c": 9.198, "alpha": 77.67, "beta": 89.74, "gamma": 75.53}, "sites": [["Cs", "1a", 0, 0, 0], ["Pd", "1g", 0, 0.5, 0.5], ["S", "2i", 0.4599, 0.6268, 0.7246], ["O", "2i", 0.2165, 0.7293, 0.5903], ["O", "2i", 0.2418, 0.5746, 0.3193], ["O", "2i", 0.3302, 0.4687, 0.8487], ["O", "2i", 0.4515, 0.1355, 0.2474]], "relaxed_in": "r²SCAN", "starting_structure": "a calculated one from the Alexandria database"}, "values": {"band_gap_eV": 1.25, "gap_type": "indirect", "valence_top_at": "zone-boundary point k = (0.5, 0, −0.5)", "conduction_bottom_at": "near k = (0.4, 0.25, −0.4)", "least_direct_gap_eV": 1.28, "least_direct_gap_at": "zone-boundary point k = (0.5, 0.5, 0.5)", "sizes_of_the_largest_moments_within_atomic_spheres_μB": {"Pd": 0.44}}, "ground_state": {"method": "r²SCAN", "program": "dft", "energy_above_hull_meV_per_atom": 33, "band_gap_eV": 0.18, "magnetic_order": "ferromagnetic", "kind_of_order_is_decided_in_this_method": false}, "notes_on_the_results": {"notes": ["Both edges belong to the minority spin.", "HSE06 can hold up moments and open a false gap in a compound of a 4d or 5d metal that is really a metal, as many ruthenates and molybdates are.", "The remaining notes are on the crystal's structure and ground state.", "The crystal lies 33 meV per atom above another structure of this formula, one from Alexandria in space group C2/m.", "The magnetic order is undecided, since the lowest states are too close to rank with confidence."]}, "run_times": {"this_property": ["HSE06 single point with band energies, 2 runs (12 atoms, 40 k-points, bands at 7 k-points, spin-polarised): 24 to 28 s each on 16 vCPUs (AMD EPYC)."]}}